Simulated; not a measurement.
{"formula": "Sr2AmTaO6", "space_group": "P2_1/c", "property": "relaxed structure and formation energy", "method": {"name": "r²SCAN", "program": "dft", "known_error": "On compounds of Pa to Cm in our tests, with or without rVV10, it missed over 50 measured formation enthalpies by 0.07 to 0.08 eV per atom and 147 volumes by 2.2% on average."}, "notes": ["DFT took every step of the relaxation. No distortion of lower symmetry was looked for, except any that an order of spins or orbitals brings, so the crystal may be unstable against one.", "The values with spin–orbit coupling rest on a further run, with no atom moved and the spins started along c. All the others leave it out. With Pa to Cm we haven't tested the coupling's effect on the formation energy against measurement, and it can differ much between functionals and between programs.", "The hull is built from a list of measured and predicted phases of these elements, in the same method. Most of those were relaxed by a learned potential and then loosely by DFT, which in a few left the potential's cell as it was.", "In our tests the cohesive energies of 22 transition metals missed by 0.4 eV per atom on average, and a compound carries its elements' errors in proportion.", "In our tests the cohesive energies of Th to Cm missed by up to 1 eV per atom.", "The density takes Am's mass number as 243.", "A label such as O1 counts that element's sites, in the structure's order.", "Rough estimates, from structures that learned potentials relaxed, put some other structures of this formula higher, and DFT didn't calculate them.", "Nearly all the compounds of Am from which the hull is built are copies of like elements' compounds, so a missing competing phase is likelier than usual.", "A partly filled 5f shell has several states in r²SCAN, and a calculation can end in one that is up to 0.1 eV per atom above the lowest, with another gap and another ranking of the magnetic orders. In our tests against measurement, r²SCAN bound trivalent americium too weakly, by about 0.8 eV for each Am atom, and tetravalent by 0.4. So it can make americium divalent where it really isn't.", "The moments on americium are the spins alone, without the orbital moment. In trivalent americium, the usual kind, the orbital moment cancels the spin, so americium may really have no moment.", "Americium has no stable isotope, so this crystal is radioactive.", "Its two gaps alone don't show whether spin–orbit coupling has inverted the bands.", "With spin–orbit coupling a gap in r²SCAN is usually too narrow, unless the bands are inverted, so it needn't be nearer the real one than the gap without.", "r²SCAN can choose the wrong magnetic order, or give one to a crystal that really has none."], "caution": "Some of these results are doubtful; see the notes after them.", "values": {"formation_energy_eV_per_atom": -3.257, "energy_above_hull_meV_per_atom": 4, "cohesive_energy_eV_per_atom": 6.35, "band_gap_eV": 0.51, "gap_is_direct": false, "least_direct_gap_eV": 0.6, "density_g_per_cm3": 7.89, "volume_Å3_per_atom": 14.64, "magnetic_order": "ferromagnetic", "kind_of_order_is_decided_in_this_method": false, "net_moment_μB_per_formula_unit": 6.0, "formation_energy_with_spin_orbit_eV_per_atom": -3.272, "band_gap_with_spin_orbit_eV": 0.35, "dimensions_of_bonding": 3, "is_polar": false, "nearest_neighbours_Å": {"Ta–O": 2.0, "Am–O": 2.31, "Sr–O": 2.51}, "neighbours": {"Sr": "8 O at 2.51 to 3.02 Å [2 more O at 3.46 to 3.53 Å]", "Am": "6 O (2 at 2.31, 2 at 2.32 and 2 at 2.36 Å) [AmO₆ octahedron, angles 86 to 94°]", "Ta": "6 O (4 at 2.00 and 2 at 2.01 Å) [TaO₆ octahedron]", "O1": "1 Ta at 2.00 Å, 1 Am at 2.32 Å and 2 Sr at 2.51 and 2.59 Å", "O2": "1 Ta at 2.00 Å, 1 Am at 2.31 Å and 3 Sr (1 at 2.54, 1 at 2.82 and 1 at 2.95 Å)", "O3": "1 Ta at 2.01 Å, 1 Am at 2.36 Å and 3 Sr (1 at 2.51, 1 at 2.76 and 1 at 3.02 Å)"}, "shortest_distances_of_other_pairs_Å": {"Sr–Am": 3.43, "Sr–Ta": 3.45}, "lowest_mixture_of_other_formulas": [{"formula": "Sr4Ta2O9", "space_group": "P2_1/c", "share_of_atoms": 0.75, "formation_energy_eV_per_atom": -3.276, "structure_is_from": "Alexandria"}, {"formula": "Am2O3", "space_group": "Ia-3", "share_of_atoms": 0.25, "formation_energy_eV_per_atom": -3.215}], "energy_above_that_mixture_meV_per_atom": 4}, "structure": {"cell": {"a": 5.879, "b": 5.986, "c": 10.159, "beta": 125.04}, "sites": [["Sr", "4e", 0.2593, 0.0419, 0.7485], ["Am", "2a", 0, 0, 0], ["Ta", "2d", 0.5, 0, 0.5], ["O", "4e", 0.1772, 0.0383, 0.2704], ["O", "4e", 0.2718, 0.6911, 0.0436], ["O", "4e", 0.3718, 0.2292, 0.0567]], "relaxed_in": "r²SCAN", "before_relaxation": {"source": "a guess, made by putting other elements into another crystal's structure, with its cell estimated from like compounds, by learned potentials and a fit to DFT's volumes", "space_group": "P2_1/c", "cell": {"a": 5.837, "b": 5.991, "c": 10.173, "beta": 124.91}, "sites": [["Sr", "4e", 0.2587, 0.0416, 0.7483], ["Am", "2a", 0, 0, 0], ["Ta", "2d", 0.5, 0, 0.5], ["O", "4e", 0.1799, 0.0318, 0.2692], ["O", "4e", 0.2692, 0.6899, 0.0441], ["O", "4e", 0.3646, 0.2264, 0.0511]]}}, "notes_on_the_results": {"notes": ["Through its 8 O, Sr shares faces with 1 Am and 1 Ta, edges with 4 Sr, 2 Am and 2 Ta, and corners with 6 Sr, 1 Am and 1 Ta. Through its 6 O, Am shares faces with 2 Sr, edges with 4 Sr, and corners with 2 Sr and 6 Ta. Through its 6 O, Ta shares faces with 2 Sr, edges with 4 Sr, and corners with 2 Sr and 6 Am.", "The formation energy is relative to fcc Sr (ferromagnetic in r²SCAN, unlike the real metal; the moments lower that metal by about 8 meV per Sr atom), distorted double hcp Am (antiferromagnetic in r²SCAN, unlike the real metal), bcc Ta and O₂ molecules.", "The relaxed crystal is itself among the listed phases, one built by analogy with a form of Sr₂GdTaO₆.", "The magnetic order is undecided, since the lowest states are too close to rank with confidence.", "The gap depends on the order: in r²SCAN and on the same k-points, another state, with opposed spins and no net moment, has a gap that is 0.07 eV wider.", "The band gap is indirect, from Γ to the zone-boundary point k = (0.5, 0, 0). Both edges of the gap belong to the majority spin. The least direct gap within one spin lies at the zone-boundary point k = (0.5, 0, 0). r²SCAN puts the filled 5f levels of americium too high and the empty ones too low, so the real gap may be much wider than r²SCAN's, as it was by 1.5 to 2 eV in our tests of three dioxides. Here k is in the reciprocal axes of the conventional cell."]}, "run_times": {"relaxation_and_ground_state": ["r²SCAN single point, 2 runs (20 atoms, 36 k-points, spin-polarised): 1.9 min (light settings) and 2.0 min on 4 vCPUs (Intel Xeon).", "r²SCAN single point, 14 runs (spin-polarised): from 9 s (20 atoms, 48 k-points, light settings) to 6.7 min (40 atoms, 70 k-points) on 16 vCPUs, summing to 17 min.", "r²SCAN relaxation (20 atoms, 72 k-points, spin-polarised, 7 steps): 2.5 min on 16 vCPUs (Intel Xeon).", "r²SCAN single point with band energies, 4 runs (20 atoms, spin-polarised): from 45 s (36 k-points, bands at 19 k-points) to 2.8 min (140 k-points, bands at 151 k-points) on 16 vCPUs (Intel Xeon), summing to 6.5 min.", "r²SCAN+SOC single point with band energies, 2 runs (20 atoms, 36 k-points): 7.9 min (bands at 19 k-points) and 37 min (with a search for the band edges over many further k-points) on 16 vCPUs (Intel Xeon).", "Together these used 19 vCPU-hours."]}}